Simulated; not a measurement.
{"formula": "ZrTiS4", "space_group": "C2/m", "property": "one free layer's structure and bands, and the energy to peel it off the crystal", "method": {"name": "r²SCAN+rVV10, with HSE06 for the gap that is marked so", "program": "dft", "known_error": "In our tests its exfoliation energies lay within the wide scatter of measurements for three crystals and 35% under the one measurement for a fourth, the gaps of 11 monolayers were on average a fifth narrower than tunnelling spectra give on a substrate (which itself narrows them), and the ionisation energies of three dichalcogenides were within 0.15 eV of the usual values on a substrate, so that with the narrow gaps their affinities came out 0.4 to 0.6 eV too large, while wide-gap BN's ionisation energy was 1.5 eV too small. Those tests were all without HSE06."}, "notes": ["The layer's values leave out spin–orbit coupling.", "The shortest contact between the crystal's layers is S–S.", "The layer was relaxed with about 14 Å of vacuum between its images, keeping its symmetry, and wasn't tested for distortions or unstable vibrations. Its cell is converged to about 0.3% by its stress, with any steps made between relaxations in fixed cells.", "The space group and the ground state are the bulk crystal's, as are the sizes of the errors in the later notes, though their warnings about the method hold for the layer too."], "caution": "Some of these results are doubtful; see the notes after them.", "structure": {"free_layer": {"layer_group_in_its_standard_setting": "p2/m11", "cell": {"a": 3.549, "b": 6.15, "gamma": 90.0}, "columns": ["element", "x", "y", "height_Å"], "atoms": [["Zr", 0.0, 0.0, 0.0], ["Ti", 0.5, 0.5, 0.0], ["S", 0.5, 0.8196, -1.444], ["S", 0.0, 0.3463, -1.401], ["S", 0.0, 0.6537, 1.401], ["S", 0.5, 0.1804, 1.444]], "relaxed_in": "r²SCAN+rVV10"}, "bulk_crystal": {"cell": {"a": 13.111, "b": 3.549, "c": 6.15, "beta": 117.79}, "sites": [["Zr", "2a", 0, 0, 0], ["Ti", "2d", 0, 0.5, 0.5], ["S", "4i", 0.121, 0, 0.7741], ["S", "4i", 0.3758, 0, 0.6961]], "relaxed_in": "r²SCAN+rVV10", "starting_structure": "a calculated one from the Alexandria database"}}, "values": {"exfoliation_energy_meV_per_Å2": 19.4, "exfoliation_energy_meV_per_atom": 71, "layer_band_gap_eV": 0.72, "layer_gap_is_direct": null, "layer_least_direct_gap_eV": 0.76, "layer_least_direct_gap_at": "Γ", "layer_band_gap_hse06_eV": 1.25, "layer_ionisation_energy_eV": 6.45, "layer_electron_affinity_eV": 5.73, "layer_magnetic_order": "none", "layer_thickness_between_outermost_nuclei_Å": 2.89, "layer_strain_when_freed_percent": 0.0, "layer_spacing_in_the_crystal_Å": 5.8, "shortest_contact_between_layers_Å": 3.53}, "ground_state": {"method": "r²SCAN+rVV10", "program": "dft", "energy_above_hull_meV_per_atom": 24, "magnetic_order": "none"}, "notes_on_the_results": {"notes": ["The layer's gap comes out indirect, with its valence top at Γ and its conduction bottom at S, but by under 0.1 eV, too little for the method to settle.", "In HSE06, by the DFT code, at the same positions and without spin–orbit coupling, the layer's gap is 1.25 eV, direct or nearly so. The crystal's gap in HSE06 is 1.11 eV.", "The remaining notes are on the crystal's structure and ground state.", "At its size, the gap in r²SCAN+rVV10 is typically 20 to 40% too narrow, by our tests, and can be under half the real one."]}, "run_times": {"this_property": ["r²SCAN+rVV10 single point, 10 runs (6 atoms): from 9 s (45 k-points, cell with vacuum) to 17 s (315 k-points) on 4 vCPUs (AMD EPYC), summing to 2.3 min.", "r²SCAN+rVV10 single point (6 atoms, 315 k-points): 7 s on 16 vCPUs (AMD EPYC).", "r²SCAN+rVV10 relaxation in a fixed cell, 3 runs (6 atoms, 45 k-points, cell with vacuum, 4 steps): 6 to 9 s each on 16 vCPUs (AMD EPYC), summing to 22 s.", "r²SCAN+rVV10 single point with band energies (6 atoms, 45 k-points, bands at 126 k-points, cell with vacuum): 7 s on 16 vCPUs (AMD EPYC).", "r²SCAN+rVV10 single point with band energies, 2 runs (6 atoms, 45 k-points, cell with vacuum): 9 s (bands at 10 k-points) and 12 s (bands at 32 k-points) on 4 vCPUs (AMD EPYC).", "HSE06 single point with band energies (6 atoms, 70 k-points, bands at 4 k-points): 15 s on 32 vCPUs (AMD EPYC).", "HSE06 single point with band energies (6 atoms, 135 k-points, bands at 5 k-points): 13 s on 16 vCPUs (AMD EPYC).", "Together these used 32 vCPU-minutes."]}}